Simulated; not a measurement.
{"formula": "Sr3Ca5Mn4Fe4O24", "space_group": "Cm", "property": "Bader charges", "method": {"name": "r²SCAN+U (U = 1.7 eV on Mn and 2.5 eV on Fe), with Bader's analysis of the density", "program": "our DFT code", "known_error": "In our tests on over 100 crystals, our DFT code's and VASP's mean charges of an element differed by 0.01 e in the median, and by about 0.3 e at most, in perchlorates, where our DFT code's match a calculation with all the electrons."}, "notes": ["Sites are numbered by element in the order of the structure's list, and are given only where an element's atoms differ by 0.05 e or more.", "A Bader charge is not an oxidation state: in a salt it's usually smaller, and in an alloy it also counts how the atoms share the space.", "Our own script averages the atoms' charges, and gives any maximum of the density on a bond between two like atoms of a non-metal or metalloid to those atoms.", "Electrons between the atoms, as in an electride, count as an atom's unless the density has a maximum there.", "The remaining notes are on the crystal's structure and ground state.", "r²SCAN+U can choose the wrong magnetic order, or give one to a crystal that really has none."], "caution": "The crystal's structure or ground state is in some doubt; see the notes after the results.", "values": {"mean_charges_e": {"Sr": 1.61, "Ca": 1.62, "Mn": 2.0, "Fe": 1.97, "O": -1.2}, "charges_of_unlike_sites_e": {"O1": -1.18, "O2": -1.23, "O3": -1.19, "O4": -1.16, "O5": -1.2, "O6": -1.22, "O7": -1.17, "O8": -1.21, "O9": -1.19, "O10": -1.21, "O11": -1.22, "O12": -1.23, "O13": -1.18, "O14": -1.22}, "mean_basin_volumes_Å3": {"Sr": 14.6, "Ca": 11.3, "Mn": 6.6, "Fe": 6.6, "O": 11.7}}, "structure": {"cell": {"a": 10.78, "b": 10.68, "c": 7.532, "beta": 89.98}, "sites": [["Sr", "2a", 0, 0, 0], ["Sr", "4b", 0.2477, 0.2497, 0.0001], ["Ca", "2a", -0.0022, 0, 0.4985], ["Ca", "2a", 0.5039, 0, 0.002], ["Ca", "2a", 0.4967, 0, 0.4981], ["Ca", "4b", 0.2507, 0.2473, 0.4981], ["Mn", "2a", 0.2497, 0, 0.253], ["Mn", "2a", 0.2499, 0, 0.7464], ["Mn", "4b", 0.4992, 0.2492, 0.253], ["Fe", "2a", 0.7475, 0, 0.2531], ["Fe", "2a", 0.7469, 0, 0.7465], ["Fe", "4b", 0.4991, 0.2491, 0.7464], ["O", "2a", 0.2164, 0, 0.4986], ["O", "2a", 0.2817, 0, -0.0001], ["O", "2a", 0.7713, 0, 0.9959], ["O", "2a", 0.7163, 0, 0.5029], ["O", "4b", 0.1196, 0.3774, 0.2234], ["O", "4b", 0.1248, 0.125, 0.226], ["O", "4b", 0.1212, 0.3792, 0.7767], ["O", "4b", 0.1246, 0.1245, 0.7718], ["O", "4b", 0.3713, 0.3755, 0.7144], ["O", "4b", 0.3728, 0.1248, 0.7102], ["O", "4b", 0.3732, 0.1249, 0.2879], ["O", "4b", 0.3737, 0.3738, 0.2841], ["O", "4b", 0.5317, 0.2497, 0.4982], ["O", "4b", 0.4765, 0.2467, 0.0004]], "relaxed_in": "r²SCAN+U (U = 1.7 eV on Mn and 2.5 eV on Fe)", "starting_structure": "a calculated one from the Materials Project"}, "ground_state": {"method": "r²SCAN+U", "program": "our DFT code", "energy_above_hull_meV_per_atom": 33, "magnetic_order": "ferrimagnetic"}, "notes_on_the_results": {"notes": ["The remaining notes are on the crystal's structure and ground state.", "The crystal comes out as a metal with its U, which suits insulators: a U favours moments, and an order of charges or orbitals that would open a gap can be missed."]}, "run_times": {"this_property": ["Our DFT code, r²SCAN+U single point with Bader charges (40 atoms, 200 k-points, spin-polarised): 5.0 min on 16 vCPUs (AMD EPYC)."]}}